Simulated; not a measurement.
{"formula": "In2SbP", "space_group": "P-4m2", "property": "refractive index and optical absorption", "method": {"name": "r²SCAN+rVV10 by independent particles, moved to HSE06's gap, without excitons, local fields, phonons or spin–orbit coupling", "program": "dft"}, "caution": "Some of these results are doubtful; see the notes after them.", "values": {"refractive_index_at_589_nm": null, "onset_of_direct_absorption_at_1_per_μm_eV": null}, "structure": {"cell": {"a": 4.38, "c": 6.221}, "sites": [["In", "2g", 0, 0.5, 0.2748], ["Sb", "1a", 0, 0, 0], ["P", "1c", 0.5, 0.5, 0.5]], "relaxed_in": "r²SCAN+rVV10", "starting_structure": "a calculated one from the Open Quantum Materials Database"}, "ground_state": {"method": "r²SCAN+rVV10", "program": "dft", "energy_above_hull_meV_per_atom": 51, "magnetic_order": "none"}, "notes_on_the_results": {"notes": ["The unshifted direct gap is under 0.15 eV. The dipoles grow as one over that gap, and a shift doesn't shrink them, so the absorption near the edge can be far too high. So none of the figures in these notes is given as a value.", "Optical spectrum by independent particles, in the DFT code with r²SCAN+rVV10, without excitons, local fields, phonons or spin–orbit coupling. Every transition is moved up by 0.29 eV, which makes the least direct gap 0.39 eV, as in HSE06. That is also its band gap.", "The transition across r²SCAN+rVV10's least direct gap, at Γ, is allowed: its Kane energy 2|p|²/m is 5.92 eV, as a mean over polarisations (8.9 across c and 0.00 along c). That is summed over the 2 transitions within about 0.03 eV of the lowest.", "Averaged over polarisations, absorption reaches 1 per μm (10⁴ cm⁻¹) at 0.46 eV, which is 0.07 eV above the band gap of 0.39 eV, and 10 per μm at 1.89 eV. At 589 nm (2.10 eV) it is 14 per μm.", "Some polarisation reaches 1 per μm at 0.42 eV, and at 0.64 eV all of them do, a spread of 0.22 eV. By axis, it is first reached at 0.42 eV across c and 0.64 eV along c.", "Up to 7 eV, the mean ε₂ has a peak of 24 at 4.2 eV.", "With the ions held, the mean permittivity is 12.50 in the static limit, for a long-wave index of 3.54 and a birefringence of 0.023. At 589 nm the mean refractive index is 3.82 (3.70 across c and 4.04 along c), with a birefringence of 0.335. That photon's energy lies above the direct gap, so the index there is the real part of a complex one, and can change fast with the wavelength. The mean index doesn't rise from 656 nm to 486, where it is 3.89 and 3.67, so it has no Abbe number.", "Sunlight (AM1.5G) offers 67.0 mA/cm² above the band gap of 0.39 eV, of which a film 500 nm thick on a mirror, with no reflection at its front, absorbs 63.8. With only the radiative loss of a perfect absorber with that gap, the film's efficiency would be 8.7%.", "The shift exceeds the gap that it corrects, so the strength of the absorption near the edge is uncertain. If p, d or f levels of Sb form a band edge, spin–orbit coupling mixes them, which can shrink the spread between polarisations.", "The remaining notes are on the crystal's structure and ground state.", "In r²SCAN+rVV10, a gap as narrow as this crystal's is often half the real one, or less."], "on_the_method": {"known_error": "Our tests don't cover a spectrum that fails its checks."}}, "run_times": {"this_property": ["HSE06 single point with band energies, 4 runs (4 atoms, 108 k-points): from 14 s (bands at 2 k-points) to 27 s (bands at 3 k-points) on 16 vCPUs (AMD EPYC), summing to 87 s.", "r²SCAN+rVV10 single point with independent-particle optics, 2 runs (4 atoms, 490 k-points): 21 s (1 k-point for the optics, 6 empty bands) and 5.0 min (22 empty bands) on 4 vCPUs (AMD EPYC).", "Together these used 45 vCPU-minutes."]}}